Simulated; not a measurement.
{"formula": "Ag2AuPS4", "space_group": "Fmm2", "property": "second-order optical susceptibility", "method": {"name": "r²SCAN perturbation theory to third order, for the electrons at low frequency with the ions held", "program": "The DFT code, with our own scripts for the figures over directions", "known_error": "In our tests on CdTe, ZnGeP₂, GaAs and ZnO, whose gaps in r²SCAN are under 1.5 eV, the largest entries were 1.2, 1.2, 1.35 and 3.2 times those measured with infrared light (ZnO's by Zu et al., arXiv:2304.14532), and a smaller entry was far rougher."}, "notes": ["The response has local fields but no excitons, and keeps r²SCAN's own gap, which is about 1.4 eV on its k-mesh, though a mesh can miss the band edges.", "d is half of χ⁽²⁾, in Voigt's notation with x, y and z along a, b and c. Symmetry, and Kleinman's at low frequency, gives the entries that aren't listed, and all change sign in the inverted crystal.", "A powder's d is Kurtz and Perry's root mean square over orientations, which ignores phase matching. The largest d is a size, without its sign.", "Miller's ratio is the powder's d over the cube of the mean linear susceptibility.", "The values leave out spin–orbit coupling.", "The remaining notes are on the crystal's structure and ground state.", "r²SCAN puts Cu's and Ag's filled d levels too high, so such a compound's gap is typically 0.6 to 1.1 eV too narrow, and can close."], "caution": "Some of these results are doubtful; see the notes after them.", "structure": {"cell": {"a": 7.624, "b": 8.715, "c": 10.742}, "sites": [["Ag", "8b", 0.25, 0.25, 0], ["Au", "4a", 0, 0, 0.1752], ["P", "4a", 0, 0, 0.7515], ["S", "8c", 0, 0.2011, 0.8431], ["S", "8d", 0.2063, 0, 0.6175]], "relaxed_in": "r²SCAN", "starting_structure": "a calculated one from the Alexandria database"}, "values": {"powder_d_pm_per_V": 17.7, "largest_d_with_pump_and_harmonic_polarised_alike_pm_per_V": 30.6, "light_polarised_for_that_d": "at θ = 55° from z and φ = 90° from x", "d_pm_per_V": {"d32": 26.9, "d31": -10.9, "d33": -2.7}, "refractive_indices_for_light_polarised": {"along a": 2.79, "along b": 2.538, "along c": 2.539}, "miller_ratio_pm_per_V": 0.087}, "ground_state": {"method": "r²SCAN", "program": "dft", "energy_above_hull_meV_per_atom": 59, "magnetic_order": "none"}, "notes_on_the_results": {"notes": ["A polar vibration, at 18i cm⁻¹, is too near zero to tell whether the crystal would distort."]}, "run_times": {"this_property": ["r²SCAN DFPT Raman tensors and χ⁽²⁾ with their ground state (8 atoms, 4×4×4 k-mesh, 8×8×8 k-mesh for the density and further k-points of its own for the field's response): 9.0 min on 16 vCPUs (Intel Xeon)."]}}